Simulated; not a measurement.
{"formula": "SrCaZnP2", "space_group": "Cmc2_1", "property": "point defect", "of": {"defect": "Ca on Sr's site"}, "method": {"name": "r²SCAN supercell at one k-point, searched from several starting structures in PBEsol, corrected for its size, and set against HSE06's band edges", "program": "VASP 6.6.1, with our DFT code for the band edges and the permittivity, and pydefect 0.10.1 for the correction"}, "notes": ["Charges from +2 to −2 were calculated, in a supercell of 50 atoms whose images lie 11.0 Å apart. There, at one mean-value k-point, away from Γ, VASP relaxed 15 defect structures with PBEsol, and then, with r²SCAN, the best at each charge that the defect held. A relaxation stops, often at its first step in the second functional, once it is predicted to gain under 4 meV more in the first or 8 meV in the second, and that gain is counted. One that runs out of steps may have up to 50 meV left. The size correction (after Kumagai and Oba) uses a static permittivity of 15.1 to 17.3 by axis.", "An electron that might trap itself beside it wasn't sought. Only the nearest neighbours are listed, so longer bonds may be left out."], "values": {"host_band_gap_eV": 1.0, "stable_charges": [0], "transition_levels": [], "formation_energy_with_fermi_level_at_valence_band_top_eV": {"0": 0.08}, "formation_energy_with_fermi_level_in_mid_gap_eV": 0.08, "growth_for_these_energies": {"favours_the_defect": "most", "chemical_potentials_from_elements_at_0_K_eV": {"Ca": -1.61, "Sr": -1.5}, "in_equilibrium_with": ["the phases into which the crystal would decompose, in its place", "solid Ca₂ZnP₂ (structure by analogy)", "solid Sr₂ZnP₂ from Alexandria"]}}, "structure": {"cell": {"a": 4.075, "b": 16.369, "c": 7.348}, "sites": [["Sr", "4a", 0, 0.0315, 0], ["Ca", "4a", 0, 0.2065, 0.33], ["Zn", "4a", 0, 0.3789, 0.1061], ["P", "4a", 0, 0.171, 0.7285], ["P", "4a", 0, 0.4235, 0.7988]], "relaxed_in": "r²SCAN", "starting_structure": "a calculated one, made by putting other elements into a structure from the Materials Project or the Crystallography Open Database and relaxing it with the learned potential PET-OMat"}, "ground_state": {"method": "r²SCAN", "program": "our DFT code", "energy_above_hull_meV_per_atom": 62, "magnetic_order": "none"}, "notes_on_the_results": {"notes": ["Aligned by the mean electrostatic potential, HSE06's valence-band top lies 0.29 eV below r²SCAN's, and its conduction-band bottom 0.11 eV above r²SCAN's, whose gap is 0.60 eV with the supercell's settings. Unless it is said below, a deep level stays put while those edges move, so its depth changes by that edge's shift.", "The defect is neutral at every Fermi level, with no level in the gap.", "At a charge of 0, it has 5 P at 2.94 to 3.04 Å and 2 Zn at 3.23 Å, where Sr had 5 P at 3.03 to 3.08 Å and 2 Zn at 3.32 Å.", "These energies put the crystal 29 meV per atom above its competing phases of other formulas, which is within the functional's error, so it is taken as level with them, which narrows the chemical potentials' range or fixes them.", "The remaining notes are on the crystal's structure and ground state.", "The crystal lies 62 meV per atom above another structure of this formula, one from OQMD in space group Cmc2_1 too but with its atoms arranged differently.", "At its size, the gap in r²SCAN is typically 20 to 40% too narrow, by our tests, and can be under half the real one."], "on_the_method": {"known_error": "This sort of defect wasn't checked systematically, but donors' levels deeper than 0.1 eV were 0.4 eV from measured ones on average, and anion vacancies' 0.6 eV; formation energies were 0.5 eV off for Schottky and Frenkel pairs, nearly all in halides, and a like calculation of neutral oxygen vacancies was 0.8 eV off."}}, "run_times": {"this_property": ["Our DFT code, r²SCAN single point (10 atoms, 48 k-points): 10 s on 4 vCPUs (AMD EPYC).", "Our DFT code, HSE06 single point with band energies (10 atoms, 80 k-points, bands at 2 k-points): 1.7 min on 16 vCPUs (AMD EPYC).", "Our DFT code, r²SCAN single point with band energies (10 atoms, 80 k-points, bands at 4 k-points): 14 s on 4 vCPUs (AMD EPYC).", "Our DFT code, r²SCAN DFPT Γ-point phonons, permittivity and Born charges with their ground state (10 atoms, 120 k-points, 630-point k-mesh for the density and further k-points of its own for the field's response): 1.8 min on 16 vCPUs (AMD EPYC).", "pydefect, finite-size charge corrections, 12 runs: 2 to 3 s each on 4 vCPUs (AMD EPYC), summing to 27 s.", "Its runs, timed or not, include those on the perfect crystal, and any on an element, but not those behind its hull of competing phases."]}}